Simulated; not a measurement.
{"formula": "Ba2B2O5", "space_group": "P-1", "property": "electric field gradients and quadrupole couplings", "method": {"name": "r²SCAN", "program": "dft", "known_error": "In our tests on 74 crystals, 83 quadrupole couplings of various elements lay typically 10% from the measured ones, and within 25% four times in five, though small ones can be far off."}, "notes": ["The gradients are for atoms at rest. Vzz is the tensor's principal value of largest size. A coupling is the size of eQVzz/h, for the isotope's tabulated quadrupole moment Q (Stone, IAEA, INDC(NDS)-0833, 2021). A site's number counts its element's sites in the structure's order.", "The remaining notes are on the crystal's structure and ground state.", "The gap in r²SCAN is typically 20 to 30% too narrow, by our tests."], "caution": "Some of these results are doubtful; see the notes after them.", "values": {"sites": {"Ba1": {"Vzz_1e21_V_per_m2": 12.0, "asymmetry": 0.85, "isotope": "137Ba", "quadrupole_coupling_size_MHz": 68.4, "highest_NQR_line_MHz": 38.1}, "Ba2": {"Vzz_1e21_V_per_m2": 12.3, "asymmetry": 0.49, "isotope": "137Ba", "quadrupole_coupling_size_MHz": 70.0, "highest_NQR_line_MHz": 36.4}, "B1": {"Vzz_1e21_V_per_m2": 2.56, "asymmetry": 0.57, "Vzz_axis": "at 89° to its shortest bond (to O)", "isotope": "11B", "quadrupole_coupling_size_MHz": 2.51, "highest_NQR_line_MHz": 1.32}, "B2": {"Vzz_1e21_V_per_m2": 2.54, "asymmetry": 0.55, "Vzz_axis": "at 88° to its shortest bond (to O)", "isotope": "11B", "quadrupole_coupling_size_MHz": 2.49, "highest_NQR_line_MHz": 1.31}, "O1": {"Vzz_1e21_V_per_m2": -6.4, "asymmetry": 0.41, "isotope": "17O", "quadrupole_coupling_size_MHz": 3.96, "highest_NQR_line_MHz": 1.15}, "O2": {"Vzz_1e21_V_per_m2": -6.18, "asymmetry": 0.42, "isotope": "17O", "quadrupole_coupling_size_MHz": 3.83, "highest_NQR_line_MHz": 1.11}, "O3": {"Vzz_1e21_V_per_m2": -6.03, "asymmetry": 0.48, "isotope": "17O", "quadrupole_coupling_size_MHz": 3.73, "highest_NQR_line_MHz": 1.08}, "O4": {"Vzz_1e21_V_per_m2": -5.9, "asymmetry": 0.55, "isotope": "17O", "quadrupole_coupling_size_MHz": 3.65, "highest_NQR_line_MHz": 1.04}, "O5": {"Vzz_1e21_V_per_m2": 8.41, "asymmetry": 0.56, "isotope": "17O", "quadrupole_coupling_size_MHz": 5.2, "highest_NQR_line_MHz": 1.48}}}, "structure": {"cell": {"a": 4.341, "b": 6.446, "c": 10.413, "alpha": 77.23, "beta": 88.77, "gamma": 86.83}, "sites": [["Ba", "2i", 0.2163, 0.1831, 0.0754], ["Ba", "2i", 0.2611, 0.7221, 0.5905], ["B", "2i", 0.3088, 0.6259, 0.2064], ["B", "2i", 0.3343, 0.1422, 0.6822], ["O", "2i", 0.1973, 0.4285, 0.2444], ["O", "2i", 0.2271, 0.1572, 0.5583], ["O", "2i", 0.285, 0.9764, 0.7841], ["O", "2i", 0.2873, 0.7509, 0.0836], ["O", "2i", 0.4715, 0.6894, 0.3088]], "relaxed_in": "r²SCAN", "starting_structure": "a calculated one from the Materials Project"}, "ground_state": {"method": "r²SCAN", "program": "dft", "energy_above_hull_meV_per_atom": 9, "magnetic_order": "none"}, "notes_on_the_results": {"notes": ["By Löwdin's projections, B1's p orbital along the axis of Vzz holds 0.55 electrons, and the two across it 0.64 each on average; B2's p orbital along the axis of Vzz holds 0.55 electrons, and the two across it 0.64 each on average. These counts move charge from anions to cations, so they compare only between sites with like neighbours, and to about 0.03 electron. In our tests an imbalance of under 0.2 electron followed the gradient poorly.", "Where the asymmetry is near 1, Vzz's sign and axis say little."]}, "run_times": {"this_property": ["r²SCAN single point with electric field gradients (18 atoms, 150 k-points): 11 s on 16 vCPUs (AMD EPYC).", "r²SCAN single point (18 atoms, 150 k-points): 12 s on 16 vCPUs (AMD EPYC).", "Together these used 6.1 vCPU-minutes."]}}